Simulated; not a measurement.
{"formula": "MgAlC", "space_group": "R-3m", "property": "one free layer's structure and bands, and the energy to peel it off the crystal", "method": {"name": "r²SCAN+rVV10", "program": "dft", "known_error": "In our tests its exfoliation energies lay within the wide scatter of measurements for three crystals and 35% under the one measurement for a fourth, and of gapless layers only graphene has been compared, whose work function it put 0.3 eV too low."}, "notes": ["The layer's values leave out spin–orbit coupling.", "The layer was relaxed with about 14 Å of vacuum between its images, keeping its symmetry, and wasn't tested for distortions or unstable vibrations. Its cell is converged to about 0.3% by its stress, with any steps made between relaxations in fixed cells.", "The space group and the ground state are the bulk crystal's, as are the sizes of the errors in the later notes, though their warnings about the method hold for the layer too."], "caution": "Some of these results are doubtful; see the notes after them.", "structure": {"free_layer": {"layer_group_in_its_standard_setting": "p-3m1", "cell": {"a": 3.345, "b": 3.345, "gamma": 120.0}, "columns": ["element", "x", "y", "height_Å"], "atoms": [["Mg", 0.0, 0.0, -2.933], ["Mg", 0.0, 0.0, 2.933], ["Al", 0.6667, 0.3333, -0.882], ["Al", 0.3333, 0.6667, 0.882], ["C", 0.3333, 0.6667, -1.334], ["C", 0.6667, 0.3333, 1.334]], "relaxed_in": "r²SCAN+rVV10"}, "bulk_crystal": {"cell": {"a": 3.352, "c": 25.206}, "sites": [["Mg", "6c", 0, 0, 0.1159], ["Al", "6c", 0, 0, 0.3682], ["C", "6c", 0, 0, 0.2804]], "relaxed_in": "r²SCAN+rVV10", "starting_structure": "a calculated one from the Alexandria database"}}, "values": {"exfoliation_energy_meV_per_Å2": 161.4, "exfoliation_energy_meV_per_atom": 262, "exfoliation_energy_from_a_better_stacking_meV_per_Å2": 172.2, "layer_band_gap_eV": 0.0, "layer_states_at_fermi_level_per_eV_per_atom": 0.58, "layer_work_function_eV": 4.62, "layer_magnetic_order": "none", "layer_thickness_between_outermost_nuclei_Å": 5.87, "layer_strain_when_freed_percent": -0.2, "layer_spacing_in_the_crystal_Å": 8.4, "shortest_contact_between_layers_Å": 3.21}, "ground_state": {"method": "r²SCAN+rVV10", "program": "dft", "energy_above_hull_meV_per_atom": 84, "magnetic_order": "none"}, "notes_on_the_results": {"notes": ["By an estimate from runs of rigid layers, the crystal would gain 10.8 meV/Å² by sliding its layers to another stacking.", "The shortest contact between the crystal's layers is Mg–Mg, which may be partly a chemical bond, unlike those in the van der Waals crystals of our tests."]}, "run_times": {"this_property": ["r²SCAN+rVV10 single point, 4 runs (6 atoms, 2,312 k-points): 7 to 10 s each on 16 vCPUs (AMD EPYC), summing to 33 s.", "r²SCAN+rVV10 single point, 2 runs (6 atoms, 289 k-points, cell with vacuum): 5 s each on 4 vCPUs (AMD EPYC).", "r²SCAN+rVV10 relaxation in a fixed cell, 3 runs (6 atoms, 289 k-points, cell with vacuum): from 4 s to 5 s (both of those: 4 steps) on 16 vCPUs (AMD EPYC), summing to 14 s.", "r²SCAN+rVV10 single point with band energies (6 atoms, 289 k-points, bands at 172 k-points, cell with vacuum): 8 s on 16 vCPUs (AMD EPYC).", "Together these used 15 vCPU-minutes."]}}